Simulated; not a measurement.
{"formula": "Na2CrCl2F2", "space_group": "P-1", "property": "relaxed structure and formation energy", "method": {"name": "r²SCAN+U (U = 1 eV on Cr)", "program": "dft", "known_error": "On oxides and halides with a U in our tests, it missed measured formation enthalpies by 0.03 eV per atom and volumes by 1% on average. Its competing phases and elements may have used any of our builds. Put on one zero, their energies agreed within 0.13 meV per atom in nine of ten, but about one magnetic run in fifty ended in another state."}, "notes": ["The hull is built from a list of measured and predicted phases of these elements, in the same method. Most of those were relaxed by a learned potential and then loosely by DFT, which in a few left the potential's cell as it was.", "The energies of the metals with a U, and of O₂, F₂ and Cl₂, each have a shift that is fitted to measured formation enthalpies.", "In our tests on fluorides of Cr and Co, the method favoured the metal's higher valence by about 0.2 eV per metal atom, which bears on the energy above the hull.", "The formation energy is relative to bcc Na, Cr's fitted energy, Cl₂'s fitted energy and F₂'s fitted energy.", "Our list of phases has no other structure of this formula, so none was compared.", "Its gap is called direct or indirect in the zone of the magnetic cell, which is twice as large as the crystal's primitive cell and folds its bands.", "In our tests on five chlorides and bromides, the gap in r²SCAN with a U was up to 1.5 eV too narrow. We have tested no fluoride, whose gap may be several eV too narrow.", "r²SCAN+U can choose the wrong magnetic order, or give one to a crystal that really has none."], "caution": "Some of these results are doubtful; see the notes after them.", "structure": {"cell": {"a": 3.783, "b": 6.045, "c": 6.281, "alpha": 69.27, "beta": 84.6, "gamma": 72.09}, "sites": [["Na", "2i", 0.2706, 0.3815, 0.2415], ["Cr", "1a", 0, 0, 0], ["Cl", "2i", 0.3793, 0.2138, 0.707], ["F", "2i", 0.1611, 0.7134, 0.9016]], "relaxed_in": "r²SCAN+U (U = 1 eV on Cr)", "before_relaxation": {"source": "a calculated one from the Alexandria database", "space_group": "P-1", "cell": {"a": 3.623, "b": 5.946, "c": 6.447, "alpha": 70.66, "beta": 84.82, "gamma": 80.82}, "sites": [["Na", "2i", 0.273, 0.3998, 0.2455], ["Cr", "1a", 0, 0, 0], ["Cl", "2i", 0.397, 0.2225, 0.6992], ["F", "2i", 0.1671, 0.7147, 0.9029]]}}, "values": {"formation_energy_eV_per_atom": -2.342, "energy_above_hull_meV_per_atom": 14, "band_gap_eV": 2.19, "gap_is_direct": false, "least_direct_gap_eV": 2.22, "density_g_per_cm3": 2.69, "volume_Å3_per_atom": 18.26, "magnetic_order": "antiferromagnetic", "kind_of_order_is_decided_in_this_method": true, "net_moment_μB_per_formula_unit": 0.0, "dimensions_of_bonding": 3, "is_polar": false, "nearest_neighbours_Å": {"Cr–F": 1.95, "Na–F": 2.24, "Cr–Cl": 2.46}, "neighbours": {"Na": "3 F (2 at 2.24 and 1 at 2.32 Å) and 4 Cl at 2.76 to 3.34 Å [1 more Cl at 3.79 Å]", "Cr": "2 F at 1.95 Å (180° apart) and 4 Cl (2 at 2.46 and 2 at 2.80 Å) [CrF₂Cl₄ octahedron, uneven bonds]", "Cl": "2 Cr at 2.46 and 2.80 Å and 4 Na at 2.76 to 3.34 Å", "F": "1 Cr at 1.95 Å and 3 Na (2 at 2.24 and 1 at 2.32 Å)"}, "shortest_distances_of_other_pairs_Å": {"Na–Cr": 3.35, "Na–Na": 3.42, "Cr–Cr": 3.78}, "lowest_mixture_of_other_formulas": [{"formula": "NaCl", "space_group": "Fm-3m", "share_of_atoms": 0.429, "formation_energy_eV_per_atom": -2.086, "structure_is_from": "the Materials Project"}, {"formula": "NaCrF4", "space_group": "P2_1/c", "share_of_atoms": 0.429, "formation_energy_eV_per_atom": -3.074, "structure_is_from": "the Materials Project"}, {"formula": "CrCl2", "space_group": "Cmc2_1", "share_of_atoms": 0.107, "formation_energy_eV_per_atom": -1.352, "structure_is_by_analogy": true}, {"formula": "Cr", "share_of_atoms": 0.036}], "energy_above_that_mixture_meV_per_atom": 14}, "notes_on_the_results": {"notes": ["DFT reaches this structure both by itself and after a learned potential has taken the relaxation's first steps. No distortion of lower symmetry was looked for, except any that an order of spins or orbitals brings, so the crystal may be unstable against one.", "Through its 4 Cl and 3 F, Na shares a face with 1 Cr, edges with 7 Na and 2 Cr, and corners with 4 Na and 4 Cr. Through its 4 Cl and 2 F, Cr shares faces with 2 Na, edges with 4 Na and 2 Cr, and corners with 8 Na.", "The CrCl₂ in the mixture lies 4 meV per atom below a measured form, which is in space group Pnnm (COD 2310476).", "The lowest calculated mixture of competing phases rests on the fitted energy of Cr, with which that metal's compounds are usually off by 0.1 eV for each of its atoms, and seldom by over 0.3. Alloys and other metal-rich compounds of Cr are left out in r²SCAN+U, and one of them might lower the mixture.", "Occupations of the d shells' natural orbitals, out of 1 for each spin, with U = 1 eV on Cr: Cr, majority 0.99 × 3, 0.97, 0.21 and minority 0.15, 0.08, 0.06, 0.05, 0.03.", "The electrons with a U may settle in several states, and this is the lowest that a search found in this cell."]}, "run_times": {"relaxation_and_ground_state": ["The learned potential PET-OMat, first guess at the structure, which DFT may not use (7 atoms): 11 s on 4 vCPUs (Intel Xeon).", "r²SCAN+U single point, 16 runs (spin-polarised): from 13 s to 25 s (both of those: 7 atoms, 96 k-points, light settings) on 4 vCPUs (Intel Xeon), summing to 4.9 min.", "r²SCAN+U single point, 16 runs (spin-polarised): from 4 s (14 atoms, 48 k-points, light settings) to 30 s (28 atoms, 24 k-points, light settings) on 16 vCPUs, summing to 2.3 min.", "r²SCAN+U search for the lowest filling of the orbitals, 3 runs (spin-polarised, light settings): from 10 s (7 atoms, 24 k-points) to 20 s (14 atoms, 12 k-points) on 4 vCPUs (Intel Xeon), summing to 43 s.", "r²SCAN+U relaxation, 4 runs (spin-polarised): from 3 s (7 atoms, 60 k-points, 2 steps) to 16 s (7 atoms, 48 k-points, 6 steps) on 16 vCPUs, summing to 46 s.", "r²SCAN+U single point with band energies, 2 runs (14 atoms, 150 k-points, spin-polarised): 13 s (bands at 67 k-points) and 33 s (bands at 180 k-points) on 16 vCPUs.", "Together these used 84 vCPU-minutes."]}}